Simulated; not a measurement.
{"formula": "LaSn", "space_group": "Cmcm", "property": "phonon-limited electrical resistivity", "method": {"name": "Harmonic phonons and their coupling to the electrons by linear response in r²SCAN, without spin–orbit coupling, and then the Boltzmann equation, whose result our own script scales to the converged plasma energy", "program": "dft", "known_error": "In our tests it gave 0.35 to 1.6 times the measured resistivities of 37 compounds, and typically 0.85 times."}, "notes": ["The mesh of phonons stands for a supercell 12 Å wide. The electrons' smearing of 0.4 eV, with which the phonons were calculated, can hide a weak charge-density wave. For the sums over the Fermi surface, the phonons and their coupling were interpolated onto a much denser mesh.", "The resistivity that is given without an axis is the inverse of the conductivity's mean over directions, the mean free path is a mean too, and the plasma energy a root mean square.", "In our tests on 20 superconductors, λ in r²SCAN was typically 1.5 times the value inferred from experiment."], "caution": "Some of these results are doubtful; see the notes after them.", "structure": {"cell": {"a": 4.839, "b": 12.006, "c": 4.446}, "sites": [["La", "4c", 0, 0.1361, 0.25], ["Sn", "4c", 0, 0.4136, 0.25]], "relaxed_in": "r²SCAN", "starting_structure": "a calculated one from the Materials Project"}, "values": {"resistivity_300K_microohm_cm": 60, "resistivity_by_axis_300K_microohm_cm": {"a": 180, "b": 80, "c": 32}, "resistivity_rise_300K_percent_per_K": 0.35, "resistivity_77K_microohm_cm": 12, "resistivity_of_8nm_wire_along_best_of_three_axes_300K_microohm_cm": 42, "current_weighted_mean_free_path_300K_nm": 4.7, "drude_lifetime_300K_fs": 9.7, "electronic_thermal_conductivity_by_wiedemann_franz_300K_W_per_m_K": 12, "plasma_energy_eV": 2.9, "plasma_energy_by_axis_eV": {"a": 1.5, "b": 2.4, "c": 4.1}, "root_mean_square_fermi_speed_1e6_m_per_s": 0.38, "states_of_both_spins_at_fermi_level_per_eV_per_atom": 0.72, "electron_phonon_coupling_lambda": 0.37, "transport_electron_phonon_coupling": 0.43, "phonon_energy_below_which_half_of_the_transport_coupling_lies_meV": 11, "phonon_energy_below_which_half_of_the_resistivity_at_77K_lies_meV": 10}, "ground_state": {"method": "r²SCAN", "program": "dft", "energy_above_hull_meV_per_atom": 0, "magnetic_order": "none"}, "notes_on_the_results": {"notes": ["In μΩ cm, the resistivity is 1207 times the transport coupling, λ_tr, over the square of the plasma energy in eV, times 0.98 for how fully 300 K excites the phonons, and times 0.99 for the rest: the current favours the states that scatter least, and the bands change within kT of the Fermi level. The rise with temperature and the value at 77 K are by Ziman's formula, which at 77 K lay 10 to 80% above the full Boltzmann equation in our tests.", "The wire is a square one along c, the best of three directions at right angles, whose walls scatter every electron diffusely. Wires in other directions may differ: in our two tests on cubic metals, they gave up to 7% more in NiAl, and about twice as much in ReO₃.", "The mean free path isn't scaled to the converged plasma energy, and its convergence with the mesh for the Fermi surface wasn't checked. With an eighth of the points on the mesh for the Fermi surface, the resistivity comes out 1% lower, and the wire's differs by 1%. The full mesh's density of states is within 3% of the converged one. The phonons' own mesh wasn't refined. The phonons were calculated directly at none of the wavevectors that would double the primitive cell, so an instability there could be missed."]}, "run_times": {"this_property": ["r²SCAN single point (4 atoms, 80 k-points): 5 s on 4 vCPUs (Intel Xeon).", "r²SCAN relaxation (4 atoms, 336 k-points, 4 steps): 14 s on 4 vCPUs (Intel Xeon).", "r²SCAN relaxation (4 atoms, 1,600 k-points, 3 steps): 6 s on 16 vCPUs (AMD EPYC).", "r²SCAN DFPT electron–phonon coupling with its ground state, Boltzmann resistivity and Eliashberg equations (4 atoms, 405 k-points, 15-point q-mesh, 7,680-point fine k- and q-mesh): 18 min on 60 vCPUs (Intel Xeon).", "Together these used 18 vCPU-hours."]}}